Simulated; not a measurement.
{"material": "amorphous C₆₄H₃₆ at 2.759 g/cm³", "family": "covalent amorphous films", "design": {"base": "C", "second": "H", "second_percent": 36, "third": null, "third_percent": 0, "fourth": null, "fourth_percent": 0, "packing": 105}, "nominal_atomic_percent": {"C": 64.0, "H": 36.0}, "method": "One cell of this glass, which learned potentials quenched from the melt and DFT then relaxed. One cell's values scatter about the glass's. Springs hindered gas molecules from forming while it was hot, and where there is Si they also hinder any O from bonding to C or H. The density is an input. So fast a quench leaves far more dangling bonds than a real film has, and the composition may really crystallise or unmix. VASP then calculated the cells in r²SCAN+rVV10 at one k-point, without spin. A cell counts as relaxed if no force is over 0.15 eV/Å. A learned potential proposes how the ions follow a strain or a field, and directions in which it slides are pinned. That can leave one cell's modulus a fifth too high. The moduli are Voigt's averages, an upper bound. Neighbours are counted within 0.4 Å of the sum of their covalent radii but not across four-membered rings, and their means are over the atoms other than hydrogen. The mean bond length averages each kind of bond's median, and leaves out bonds to hydrogen. The formation energy is from the elements' crystals and molecules, whose runs had their own cutoff and k-meshes, with no correction. The electrons' responses are plain r²SCAN's. The spectrum is of independent electrons on a finer mesh, with the empty bands raised by HSE06's shift. The index is at 633 nm, from ε∞ in a finite field, with that spectrum's dispersion. A defect's absorption can pull a cell's index below √ε∞.", "check_against_measurements": {"summary": "Against measurements on deposited films, at their measured densities, this method's mean error, and its root-mean-square error in a change, were: Young's modulus 15% high and 31% (9 cases, and 4 with no value); index 31% high and 76% (10 cases, and 7 with no value); dielectric constant κ 4% low and 23% (13 cases, and 1 with no value). Over amorphous materials of all sorts, they were 1% high and 2% for 50 bond lengths, and 1% high and 13% for 53 coordination numbers. The index did no better than predicting no change. No formation energy or thermal conductivity was compared.", "properties": {"Young's modulus": {"bar": "missed, with an error in a change of 31%, against a bar of 22% and 143% for predicting no change", "least_change_taken_as_resolved": "37%"}, "dielectric constant κ": {"bar": "missed, with an error in a change of 23%, against a bar of 15% and 40% for predicting no change", "least_change_taken_as_resolved": "27%"}, "mean bond length": {"bar": "missed, with an error in a change of 2.7% among films, against a bar of 2% and 22% for predicting no change", "least_change_taken_as_resolved": "4%"}, "mean coordination number": {"bar": "missed, with an error in a change of 13% (15% among films), against a bar of 10% and 69% for predicting no change", "least_change_taken_as_resolved": "17%"}}, "failed": {"refractive index": "an error in a change of 76%, against a bar of 3.5% and 18% for predicting no change"}}, "atoms_in_the_cell": {"C": 85, "H": 48}, "density_g_per_cm3": 2.759, "youngs_modulus_gpa": 503.551, "mean_coordination": 3.788, "mean_bond_length_angstrom": 1.487, "formation_energy_ev_per_atom": 0.362, "pressure_gpa": 43.844, "bulk_modulus_gpa": 337.057, "shear_modulus_gpa": 201.258, "hse06_gap_between_levels_at_gamma_ev": 0.631, "failures": ["It gave no response to a field. Its gap in r²SCAN is under 0.25 eV, which is too narrow for a finite field."], "structure_from_the_learned_potential": {"cubic_cell_side_angstrom": 8.634, "positions_angstrom": {"C": [[0.649, 2.781, 4.087], [7.521, 2.261, 5.579], [5.089, 5.088, 2.043], [6.378, 3.056, 5.067], [2.948, 0.78, 7.619], [0.85, 8.597, 6.568], [8.275, 2.17, 1.913], [7.378, 4.328, 1.53], [5.276, 4.641, 3.535], [4.871, 5.637, 8.122], [8.336, 1.816, 7.575], [6.314, 2.142, 0.523], [2.093, 4.559, 3.062], [7.621, 4.107, 2.953], [0.012, 6.261, 8.211], [8.575, 6.721, 5.376], [1.995, 3.097, 8.025], [1.371, 5.163, 4.245], [2.013, 8.103, 4.378], [2.286, 2.102, 5.591], [4.141, 0.031, 3.925], [7.674, 0.7, 3.567], [0.015, 8.496, 2.689], [4.113, 0.443, 1.203], [6.059, 1.986, 7.689], [6.555, 0.819, 1.252], [4.043, 4.121, 4.288], [0.657, 1.021, 1.884], [1.695, 7.176, 0.926], [5.794, 5.708, 4.486], [4.029, 1.84, 0.999], [5.424, 8.393, 3.289], [2.239, 5.404, 7.852], [4.081, 6.546, 0.402], [7.439, 8.505, 0.534], [4.104, 0.797, 5.212], [6.842, 6.692, 2.083], [7.215, 6.413, 7.844], [6.819, 7.851, 7.973], [5.543, 7.356, 2.233], [0.795, 3.79, 8.005], [2.11, 2.421, 4.166], [2.89, 0.812, 6.032], [5.125, 0.957, 7.45], [6.416, 5.412, 1.372], [7.945, 7.581, 1.58], [0.324, 6.655, 0.988], [0.157, 3.219, 2.791], [6.283, 5.529, 8.538], [7.074, 1.512, 2.483], [3.248, 6.904, 2.731], [6.604, 8.449, 4.193], [4.539, 3.994, 1.151], [8.403, 1.623, 4.566], [5.253, 3.271, 7.247], [4.412, 6.464, 1.896], [0.597, 4.065, 4.931], [1.944, 1.721, 7.953], [0.904, 5.153, 7.834], [6.353, 3.566, 3.6], [1.273, 3.876, 2.075], [7.223, 1.463, 6.845], [5.113, 0.436, 6.123], [5.905, 3.99, 6.135], [2.05, 7.267, 2.305], [4.739, 6.064, 6.715], [6.22, 8.561, 5.604], [1.039, 7.575, 3.367], [5.395, 0.08, 1.772], [2.978, 3.48, 3.554], [5.876, 2.405, 2.78], [5.583, 5.245, 5.852], [7.536, 2.965, 0.819], [0.798, 1.121, 7.447], [8.409, 7.97, 6.121], [2.654, 6.205, 0.332], [5.186, 2.668, 1.39], [3.015, 4.145, 7.718], [2.047, 8.24, 5.85], [7.189, 8.544, 6.646], [0.599, 6.451, 4.227], [4.435, 4.198, 8.253], [3.329, 7.439, 4.079], [4.127, 0.964, 8.392], [8.211, 3.12, 8.141]], "H": [[2.605, 8.41, 7.828], [3.631, 4.961, 4.823], [8.218, 4.394, 5.075], [3.209, 8.586, 1.46], [4.364, 3.463, 5.06], [1.353, 2.306, 6.044], [3.42, 2.979, 2.716], [3.669, 6.805, 4.874], [8.285, 0.389, 0.157], [4.241, 7.529, 0.014], [7.078, 6.163, 6.806], [1.706, 8.111, 0.393], [2.152, 5.431, 4.959], [4.272, 1.829, 4.935], [0.953, 0.749, 0.9], [8.415, 5.848, 5.98], [2.961, 2.836, 5.98], [2.759, 5.262, 2.634], [0.495, 7.08, 7.699], [2.33, 1.596, 3.525], [1.013, 3.946, 5.911], [1.577, 1.344, 2.327], [2.105, 0.468, 4.034], [7.09, 7.49, 4.16], [1.017, 4.463, 1.228], [6.576, 4.565, 8.176], [2.509, 7.359, 6.303], [5.328, 6.653, 4.361], [5.752, 7.855, 8.096], [4.436, 2.782, 6.725], [5.16, 1.878, 3.383], [3.603, 0.635, 3.206], [3.166, 4.081, 6.64], [4.942, 7.114, 6.569], [5.604, 2.313, 5.03], [0.402, 5.852, 1.693], [1.849, 3.083, 1.625], [3.505, 3.896, 1.418], [0.442, 0.977, 5.07], [6.849, 5.85, 4.379], [7.512, 3.66, 7.499], [3.052, 2.248, 1.112], [2.594, 5.389, 1.061], [7.933, 5.03, 3.396], [8.246, 4.783, 1.125], [3.691, 5.952, 6.418], [8.167, 3.004, 5.996], [7.213, 6.37, 3.03]]}}, "structure_relaxed_by_dft": {"cubic_cell_side_angstrom": 8.634, "positions_angstrom": {"C": [[0.657, 2.786, 4.09], [7.512, 2.271, 5.574], [5.083, 5.091, 2.042], [6.369, 3.065, 5.058], [2.947, 0.756, 7.596], [0.845, 8.575, 6.577], [8.28, 2.172, 1.912], [7.382, 4.326, 1.529], [5.283, 4.647, 3.535], [4.87, 5.643, 8.123], [8.35, 1.819, 7.558], [6.312, 2.141, 0.521], [2.104, 4.559, 3.052], [7.631, 4.111, 2.952], [0.01, 6.247, 8.221], [8.581, 6.706, 5.375], [2.006, 3.094, 8.005], [1.38, 5.166, 4.237], [2.001, 8.106, 4.364], [2.285, 2.102, 5.598], [4.144, 0.034, 3.933], [7.682, 0.7, 3.569], [0.015, 8.493, 2.69], [4.123, 0.43, 1.197], [6.059, 1.998, 7.682], [6.561, 0.818, 1.253], [4.045, 4.139, 4.294], [0.664, 1.019, 1.892], [1.695, 7.167, 0.92], [5.802, 5.706, 4.496], [4.022, 1.832, 1.017], [5.427, 8.393, 3.291], [2.251, 5.447, 7.762], [4.067, 6.544, 0.398], [7.443, 8.493, 0.545], [4.101, 0.809, 5.211], [6.846, 6.685, 2.1], [7.208, 6.409, 7.847], [6.817, 7.848, 7.969], [5.545, 7.352, 2.239], [0.805, 3.797, 7.977], [2.118, 2.425, 4.169], [2.883, 0.805, 6.029], [5.129, 0.956, 7.468], [6.413, 5.41, 1.378], [7.946, 7.574, 1.59], [0.324, 6.642, 1.001], [0.166, 3.219, 2.79], [6.278, 5.526, 8.539], [7.079, 1.513, 2.485], [3.245, 6.913, 2.736], [6.607, 8.451, 4.195], [4.531, 3.994, 1.148], [8.405, 1.635, 4.569], [5.239, 3.27, 7.235], [4.405, 6.465, 1.892], [0.616, 4.066, 4.93], [1.955, 1.711, 7.969], [0.908, 5.153, 7.805], [6.353, 3.573, 3.596], [1.278, 3.866, 2.072], [7.219, 1.472, 6.827], [5.114, 0.455, 6.125], [5.915, 3.997, 6.139], [2.05, 7.269, 2.303], [4.745, 6.078, 6.721], [6.224, 8.607, 5.605], [1.03, 7.571, 3.365], [5.406, 0.078, 1.781], [2.985, 3.488, 3.556], [5.879, 2.407, 2.778], [5.572, 5.247, 5.86], [7.546, 2.966, 0.812], [0.794, 1.096, 7.474], [8.406, 7.959, 6.13], [2.639, 6.187, 0.316], [5.186, 2.668, 1.388], [3.02, 4.16, 7.687], [2.045, 8.231, 5.843], [7.186, 8.542, 6.662], [0.574, 6.437, 4.212], [4.423, 4.203, 8.244], [3.325, 7.447, 4.084], [4.117, 0.96, 8.406], [8.208, 3.127, 8.127]], "H": [[2.608, 8.386, 7.816], [3.625, 4.978, 4.831], [8.238, 4.406, 5.094], [3.23, 8.556, 1.458], [4.355, 3.478, 5.065], [1.357, 2.296, 6.062], [3.437, 2.991, 2.725], [3.661, 6.808, 4.882], [8.3, 0.36, 0.187], [4.219, 7.531, 0.009], [7.083, 6.143, 6.808], [1.693, 8.106, 0.387], [2.156, 5.463, 4.947], [4.246, 1.839, 4.906], [1.001, 0.772, 0.912], [8.516, 5.841, 6.016], [2.97, 2.824, 5.984], [2.757, 5.245, 2.588], [0.471, 7.071, 7.716], [2.346, 1.607, 3.532], [1.035, 3.932, 5.908], [1.574, 1.338, 2.361], [2.09, 0.462, 4.012], [7.076, 7.484, 4.192], [1.016, 4.44, 1.221], [6.568, 4.565, 8.172], [2.508, 7.349, 6.293], [5.33, 6.648, 4.356], [5.737, 7.881, 8.088], [4.418, 2.801, 6.698], [5.158, 1.878, 3.373], [3.606, 0.643, 3.216], [3.174, 4.094, 6.611], [4.974, 7.123, 6.581], [5.59, 2.328, 5.036], [0.4, 5.848, 1.721], [1.853, 3.068, 1.625], [3.501, 3.89, 1.417], [0.431, 0.996, 5.092], [6.868, 5.836, 4.433], [7.512, 3.667, 7.483], [3.044, 2.238, 1.122], [2.573, 5.359, 1.022], [7.942, 5.033, 3.406], [8.238, 4.78, 1.111], [3.68, 6.0, 6.451], [8.151, 3.013, 5.993], [7.196, 6.376, 3.061]]}}, "run_times": ["melt and quenches on learned NEPs in LAMMPS, and an anneal on PET-MAD-S 1.6, 6 runs (133 to 134 atoms): 10,232 to 16,653 s each on 4 vCPUs (AMD EPYC).", "r²SCAN+rVV10 relaxation in VASP, 6 runs (133 to 134 atoms): 186 to 2,635 s each on 16 vCPUs (AMD EPYC, Intel Xeon).", "r²SCAN response to a field in VASP, 2 runs (133 to 134 atoms): 786 to 960 s each on 16 vCPUs (AMD EPYC).", "r²SCAN+rVV10 force constants in VASP, 2 runs (133 to 134 atoms): 877 to 886 s each on 16 vCPUs (AMD EPYC).", "r²SCAN+rVV10 elastic constants in VASP, with no result: 566 s on 16 vCPUs (AMD EPYC).", "HSE06 levels in VASP, 4 runs (133 to 134 atoms): 57 to 83 s each on 16 vCPUs (AMD EPYC).", "r²SCAN optical spectrum in VASP, 4 runs (133 to 134 atoms): 210 to 299 s each on 16 vCPUs (AMD EPYC).", "r²SCAN+rVV10 elastic constants in VASP, 4 runs (133 to 134 atoms): 580 to 1,038 s each on 16 vCPUs (AMD EPYC).", "r²SCAN response to a field in VASP, with no result, 2 runs: 45 to 212 s each on 16 vCPUs (AMD EPYC)."]}